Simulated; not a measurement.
{"formula": "SrRhIrGe2", "space_group": "I-4m2", "property": "relaxed structure and formation energy", "method": {"name": "r²SCAN", "program": "dft", "known_error": "On alloys and other crystals with few anions or none in our tests, it missed measured formation enthalpies by 0.05 eV per atom and volumes by 1.5% on average. Its competing phases and elements may have used any of our builds. Put on one zero, their energies agreed within 0.13 meV per atom in nine of ten, but about one magnetic run in fifty ended in another state."}, "notes": ["A learned potential took the relaxation's first steps, and DFT finished it. No distortion of lower symmetry was looked for, except any that an order of spins or orbitals brings, so the crystal may be unstable against one.", "The values with spin–orbit coupling rest on a further run, with no atom moved. All the others leave it out.", "The hull is built from a list of measured and predicted phases of these elements, in the same method. Most of those were relaxed by a learned potential and then loosely by DFT, which in a few left the potential's cell as it was.", "In our tests the cohesive energies of 22 transition metals missed by 0.4 eV per atom on average, and a compound carries its elements' errors in proportion.", "The states at the Fermi level are averaged over about 0.1 eV.", "The formation energy is relative to fcc Sr (ferromagnetic in r²SCAN, unlike the real metal; the moments lower that metal by about 8 meV per Sr atom), fcc Rh, fcc Ir and diamond Ge.", "Our list of phases has no other structure of this formula, so none was compared."], "structure": {"cell": {"a": 4.194, "c": 10.834}, "sites": [["Sr", "2a", 0, 0, 0], ["Rh", "2c", 0, 0.5, 0.25], ["Ir", "2d", 0, 0.5, 0.75], ["Ge", "4e", 0, 0, 0.3675]], "relaxed_in": "r²SCAN", "before_relaxation": {"source": "a calculated one from the Open Quantum Materials Database", "space_group": "I-4m2", "cell": {"a": 4.231, "c": 10.792}, "sites": [["Sr", "2a", 0, 0, 0], ["Rh", "2c", 0, 0.5, 0.25], ["Ir", "2d", 0, 0.5, 0.75], ["Ge", "4e", 0, 0, 0.3698]]}}, "values": {"formation_energy_eV_per_atom": -0.792, "energy_above_hull_meV_per_atom": 0, "cohesive_energy_eV_per_atom": 5.22, "band_gap_eV": 0.0, "states_at_fermi_level_per_eV_per_atom": 0.24, "unenhanced_sommerfeld_coefficient_mJ_per_K2_per_mol_of_atoms": 0.56, "density_g_per_cm3": 9.2, "volume_Å3_per_atom": 19.06, "magnetic_order": "none", "formation_energy_with_spin_orbit_eV_per_atom": -0.782, "band_gap_with_spin_orbit_eV": 0.0, "states_at_fermi_level_with_spin_orbit_per_eV_per_atom": 0.24, "dimensions_of_bonding": 3, "is_polar": false, "nearest_neighbours_Å": {"Ir–Ge": 2.45, "Rh–Ge": 2.45, "Sr–Ge": 3.29}, "neighbours": {"Sr": "8 Ge at 3.29 Å, 4 Rh at 3.43 Å and 4 Ir at 3.43 Å", "Rh": "4 Ge at 2.45 Å, 4 Ir at 2.97 Å and 4 Sr at 3.43 Å", "Ir": "4 Ge at 2.45 Å, 4 Rh at 2.97 Å and 4 Sr at 3.43 Å", "Ge": "2 Rh at 2.45 Å, 2 Ir at 2.45 Å, 1 Ge at 2.87 Å and 4 Sr at 3.29 Å"}, "lowest_mixture_of_other_formulas": [{"formula": "Sr2Rh3IrGe4", "space_group": "P-4m2", "share_of_atoms": 0.667, "formation_energy_eV_per_atom": -0.821, "structure_is_by_analogy": true}, {"formula": "SrIr2Ge2", "space_group": "I4/mmm", "share_of_atoms": 0.333, "formation_energy_eV_per_atom": -0.721, "structure_is_from": "the Materials Project"}], "energy_above_that_mixture_meV_per_atom": -4}, "notes_on_the_results": {"notes": ["The relaxed crystal is itself among the listed phases, one from OQMD.", "No lower state came from starting with parallel spins."]}, "run_times": {"relaxation_and_ground_state": ["The learned potential PET-MAD, first guess at the structure, which DFT may not use (5 atoms): 16 s on 4 vCPUs (AMD EPYC).", "r²SCAN single point, 5 runs (5 atoms): from 8 s (400 k-points, light settings) to 13 s (864 k-points) on 4 vCPUs (AMD EPYC), summing to 56 s.", "r²SCAN relaxation (5 atoms, 400 k-points, 6 steps): 16 s on 4 vCPUs (AMD EPYC).", "r²SCAN single point with band energies (5 atoms, 512 k-points, bands at 187 k-points): 23 s on 4 vCPUs (AMD EPYC).", "r²SCAN single point with density of states (5 atoms, 243 k-points, 1,944-point k-mesh for the density of states): 18 s on 4 vCPUs (AMD EPYC).", "r²SCAN+SOC single point with density of states (5 atoms, 243 k-points, 1,944-point k-mesh for the density of states): 18 s on 16 vCPUs (AMD EPYC).", "Together these used 13 vCPU-minutes."]}}